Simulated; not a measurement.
{"subject": "Segregation of Cu to the coincidence interface of Ir(111) with N-terminated TiN(111)", "series": ["Guests at the coincidence interface of Ir(111) with N-terminated TiN(111), in which the guest changes", "Cu at the interfaces of Ir (fcc), in which the other material or the faces that meet changes"], "method": "Plane-wave PAW r²SCAN, at a cutoff of 570 eV, with no spin–orbit coupling, zero-point energy or entropy. The periodic cell has 184 sites and one guest for every 1.02 nm² of the interface, 10.9 Å from its images. Its size is fixed, and its second interface, whose atoms are held, is 12.8 Å away across the Ir. The learned potential PET-MAD proposed forms at the interface from 44 starts. r²SCAN relaxed 6 of those forms, mostly the likeliest to be lowest. The perfect crystal, in a cell of 108 sites, was searched likewise. The starts had the guest both on sites and in holes, and an atom that it replaces goes to the perfect crystal. A guest beside a vacancy wasn't tried, and a large one may lie lower there. Nor was it tried on the sites of the TiN or inside that, where it may lie lower. Relaxations ran to 0.015 eV/Å, looser than the program's default, on 4 k-points with a Gaussian smearing of 0.25 eV. Each energy is a single point on 25 k-points, at a smearing of 0.15 eV, with a search for lower electronic states, extrapolated to no smearing. In those the program solves a few k-points and interpolates to the rest, which isn't its default, and the search's trials take a coarser mesh. The other cells' meshes are about as dense. The other methods are such single points on r²SCAN's lowest structures, scaled to their own volume of Ir: PBEsol (480 eV, lengths × 0.9959) and RPBE (480 eV, lengths × 1.011). Neighbours are an element's atoms up to 1.25 times as far as its nearest. A segregation energy is a form's energy less that of the guest's lowest form in the perfect crystal, so a negative one means that the interface binds it. Whether the guest would dissolve or precipitate isn't tested.", "known_errors": "In our tests on 6 cases at interfaces, twice the area moved the lowest segregation energy by 0.04 eV on average (8% of the mean size, and at most 0.11 eV), and the change in the work of separation by 0.07 eV on average (8% of the mean size, and at most 0.18 eV). Harder searches on other potentials found a form over 0.05 eV lower, in the bulk or at the interface, in none of 20 random cases, and on the faces in 4 of 20. None of those tests had a compound wire or SiO2. ", "lab_check": "Too few measurements could be compared to pass or fail our segregation energies at interfaces. Against the only one, a loosely measured enthalpy at Al's interface with Al₂O₃, r²SCAN bound the guest too weakly, by 57% of the measured size.", "clean_interface": {"method": "r²SCAN", "surface_cells_of_wire_and_partner": [16, 13], "angle_between_their_shortest_lattice_vectors_deg": 13.9, "wire_strain_percent": 0, "partner_principal_strains_percent": [0.8, 0.8], "wire_thickness_A": 12.8, "partner_thickness_A": 8.9, "wire_atoms_in_a_full_layer": 16, "wire_atoms_added_at_the_interface": -3, "wires_outer_layers": [{"atoms": 13, "spacing_from_the_partners_first_layer_A": 1.87}], "pairs_across_the_interface": {"Ir-N": {"shortest_A": 1.98, "within_2.54_A": {"pairs_per_nm2": 12.7, "mean_A": 2.0}}, "Ir-Ti": {"shortest_A": 2.95, "within_3.61_A": {"pairs_per_nm2": 29.3, "mean_A": 3.27}}}, "work_of_separation_J_m2": 2.52, "parted_face": "The faces keep the interface's own arrangement or number of atoms, so they aren't both perfect.", "work_of_adhesion_against_a_perfect_face_J_m2": 1.86, "work_of_parting_one_layer_within_the_wire_J_m2": 4.74, "found_by": "learned potentials' searches over translations and the number of the wire's atoms, with the lowest forms relaxed in r²SCAN. The orientation and termination were chosen, and the interface was kept sharp."}, "in_the_perfect_crystal": [{"form": "in place of Ir", "r²SCAN": {"site_without_the_guest": {"neighbours": "12 Ir at a mean 2.72 Å", "Voronoi_volume_A3": 14.2}, "guest_to_neighbours_A": {"Ir": [2.71, 2.71, 2.71, 2.71, 2.71, 2.72, 2.72, 2.72, 2.72, 2.72, 2.72, 2.72]}, "guest_Voronoi_volume_A3": 14.2, "largest_move_of_the_host_A": 0.02, "guest_Bader_charge_e": 0.39}}], "at_the_interface": [{"form": "interstitial, 1.0 Å from the plane", "such_places_per_nm2": 0.98, "r²SCAN": {"nearest_site_of_the_clean_cell_A": 2.38, "guest_to_neighbours_A": {"N": [2.38, 2.38], "Ir": [2.51, 2.53, 2.63, 2.65, 2.73, 2.73, 2.74, 3.05], "Ti": [2.96, 3.52, 3.58]}, "guest_Voronoi_volume_A3": 14.1, "largest_move_of_the_host_A": 0.12, "guest_Bader_charge_e": 0.48, "segregation_energy_eV": -0.92}}, {"form": "interstitial, 1.0 Å from the plane", "such_places_per_nm2": 0.98, "r²SCAN": {"nearest_site_of_the_clean_cell_A": 2.39, "guest_to_neighbours_A": {"N": [2.36, 2.56, 2.84], "Ir": [2.55, 2.59, 2.6, 2.63, 2.64, 2.68, 2.88, 2.94], "Ti": [3.13, 3.36, 3.46]}, "guest_Voronoi_volume_A3": 14.2, "largest_move_of_the_host_A": 0.1, "guest_Bader_charge_e": 0.47, "segregation_energy_eV": -0.84}}, {"form": "interstitial, 1.0 Å from the plane", "such_places_per_nm2": 0.98, "r²SCAN": {"nearest_site_of_the_clean_cell_A": 2.43, "guest_to_neighbours_A": {"Ir": [2.52, 2.52, 2.53, 2.65, 2.66, 2.68, 2.86, 2.89, 2.9], "N": [2.54, 2.56, 2.61], "Ti": [2.94]}, "guest_Voronoi_volume_A3": 13.2, "largest_move_of_the_host_A": 0.1, "guest_Bader_charge_e": 0.45, "segregation_energy_eV": -0.73}}, {"form": "in place of Ir, 0.9 Å from the plane", "such_places_per_nm2": 0.98, "r²SCAN": {"site_without_the_guest": {"neighbours": "1 N at a mean 2.04 Å and 6 Ir at a mean 2.70 Å", "Voronoi_volume_A3": 15.8}, "guest_to_neighbours_A": {"N": [1.98], "Ir": [2.54, 2.76, 2.78, 2.81, 2.86, 2.9]}, "guest_Voronoi_volume_A3": 16.8, "largest_move_of_the_host_A": 0.07, "guest_Bader_charge_e": 0.52, "segregation_energy_eV": -0.68}}, {"form": "in place of Ir, 0.9 Å from the plane", "such_places_per_nm2": 0.98, "r²SCAN": {"site_without_the_guest": {"neighbours": "1 N at a mean 2.01 Å and 7 Ir at a mean 2.72 Å", "Voronoi_volume_A3": 15.1}, "guest_to_neighbours_A": {"N": [1.93], "Ir": [2.57, 2.62, 2.64, 2.7, 2.89, 3.07, 3.12]}, "guest_Voronoi_volume_A3": 15.8, "largest_move_of_the_host_A": 0.08, "guest_Bader_charge_e": 0.53, "segregation_energy_eV": -0.68}}, {"form": "in place of Ir, 0.9 Å from the plane", "such_places_per_nm2": 0.98, "r²SCAN": {"site_without_the_guest": {"neighbours": "1 N at a mean 1.98 Å and 7 Ir at a mean 2.71 Å", "Voronoi_volume_A3": 15.8}, "guest_to_neighbours_A": {"N": [1.95], "Ir": [2.58, 2.68, 2.69, 2.73, 2.81, 2.81, 2.85]}, "guest_Voronoi_volume_A3": 16.0, "largest_move_of_the_host_A": 0.06, "guest_Bader_charge_e": 0.53, "segregation_energy_eV": -0.54}}], "lowest_form": {"segregation_energy_eV": {"r²SCAN": -0.92, "RPBE": -0.75}}, "cohesion": {"method": "The cell is parted between its two materials by 13 Å of vacuum, with a dipole correction, and relaxed. The change in the work of separation is the guest's energy on the faces less that in its lowest form at the interface (Rice and Wang's measure), so a positive one strengthens it and a negative one embrittles it. This is ideal brittle parting, with no plasticity, and it matters only as far as the guest gathers there. r²SCAN relaxed 3 of the potential's forms on the faces. The two materials stay joined at the cell's second interface.", "lab_check": "This sort missed its lab check, of the sign of a guest's effect on adhesion. With the guest in the lowest form that counted on either face, r²SCAN (in some cases r²SCAN+rVV10) had the right sign in 12 of 13 cases where it lowers a measured adhesion, and in 6 of 11 where it raises one (3 of 11 before we found values on oxides' faces unsound, and stopped counting them). With the guest kept on the wire's face those were 9 of 13 and 9 of 11. Most of the measurements are loose, and a bare face can be far more reactive than a real one.", "with_the_guest_on_the_face_of_the_wire": {"form": "added, in the outermost plane of the face of Ir", "r²SCAN": {"guest_to_neighbours_A": {"Ir": [2.68, 2.68, 2.7, 2.71, 2.72, 2.72, 2.74, 2.77, 2.77]}, "largest_move_of_the_host_A": 0.05, "guest_Bader_charge_e": 0.31, "change_in_work_function_eV": 0.04, "segregation_energy_eV": -2.0}, "change_in_work_of_separation_eV_per_guest": {"r²SCAN": -1.09, "RPBE": -1.13}, "at_this_coverage": {"r²SCAN": {"J_m2": -0.17, "percent_of_the_clean_work": -6.8}}}, "with_the_guest_on_the_face_of_the_other_material": {"form": "added, 1.0 Å beyond the outermost plane of the face of TiN", "r²SCAN": {"guest_to_neighbours_A": {"N": [1.97, 1.97, 1.97], "Ti": [2.56, 2.56, 2.57]}, "largest_move_of_the_host_A": 0.1, "guest_Bader_charge_e": 0.76, "change_in_work_function_eV": -0.8, "segregation_energy_eV": -0.37}, "change_in_work_of_separation_eV_per_guest": {"r²SCAN": 0.54, "RPBE": 0.43}, "at_this_coverage": {"r²SCAN": {"J_m2": 0.08, "percent_of_the_clean_work": 3.4}}}}, "structure": {"about": "The lowest form at the interface, relaxed in r²SCAN, in Å, from the guest outwards. The interface is normal to z.", "cell": [[10.875, 0.0, 0.0], [-5.437, 9.418, 0.0], [0.025, 1.084, 21.751]], "atoms": "Cu 0.00 0.00 0.00; N 0.65 1.36 1.84; N -0.24 -1.58 1.76; Ir -1.29 -2.16 0.05; Ir 1.19 2.23 0.05; Ir 1.29 0.79 -2.15; Ir -0.08 -1.52 -2.16; Ir -1.43 0.89 -2.14; Ir 2.73 -0.12 0.03; Ir -2.73 0.20 0.03; Ti 1.00 -0.35 2.76; Ir -1.45 2.68 0.03; N -2.31 0.55 1.95; N 2.70 -0.80 1.91; Ti -1.04 1.80 2.84; Ti -1.90 -1.16 2.80; Ir 2.63 -1.56 -2.12; Ir -2.77 -1.46 -2.12; Ir -0.10 3.22 -2.13; N -1.40 3.48 1.86; N -0.60 0.11 4.16; Ti 0.28 -3.27 2.71; Ti 1.89 2.56 2.86; N -3.19 -2.33 1.90; Ir 3.89 2.33 0.03; Ir 1.20 -3.85 -2.13; Ir -3.99 -2.25 0.04; Ir 1.26 -0.73 -4.35; Ir 3.99 0.81 -2.14; N 3.60 2.08 1.99; Ir 2.58 3.19 -2.13; Ir -1.51 -3.83 -2.10; Ir -0.09 1.63 -4.34; N 1.96 -3.79 1.85; Ir -1.46 -0.71 -4.36; Ir -0.33 -4.65 0.06; Ir -4.16 0.87 -2.13; Ir -2.84 3.24 -2.13; N 1.47 -2.07 4.14; Ir 4.19 -2.47 0.04; N 2.31 0.84 4.20; N 1.49 4.26 1.84; Ti 3.14 -2.51 2.81; Ti 3.94 0.38 2.90; Ir -4.23 2.50 0.03; Ti -3.96 1.03 2.89; N -0.98 -4.53 1.96; Ir 2.43 -4.49 0.03; N 0.23 3.01 4.17; N -1.45 -2.78 4.16; Ir 2.34 4.65 0.05; Ir -0.11 -3.07 -4.35; Ir 2.62 1.63 -4.35; Ir 5.42 0.03 0.03; Ir -2.81 1.64 -4.35; N -2.69 2.28 4.21; N -4.33 2.73 2.00; Ti -0.18 4.71 2.87; N -3.55 -0.61 4.21; Ti -0.18 -1.58 5.32; Ti 0.66 1.34 5.38; Ti -2.68 -4.03 2.86; N -5.26 -0.11 2.01; Ti -3.06 3.96 2.86; Ti -2.24 0.60 5.38; Ir 2.60 -3.08 -4.35; Ir 3.96 -3.88 -2.13; Ir 3.98 -0.73 -4.34; Ir 5.36 -1.53 -2.13; N 4.79 -3.03 1.87; Ir -2.82 -3.07 -4.34; Ir 1.25 3.99 -4.35; Ir -4.17 -0.72 -4.35; Ir -1.47 3.99 -4.34; Ti 2.73 -0.86 5.39; N 4.39 -1.34 4.21; N 3.15 3.74 4.21; Ir -0.09 0.07 -6.57; Ti -1.43 3.48 5.39; Ti -3.16 -2.29 5.36; N 1.06 -0.38 6.56; Ir -5.58 3.21 -2.13; Ti 3.55 2.06 5.42; Ti 1.90 -3.79 5.36; N -1.85 -1.09 6.53; N -1.02 1.80 6.59; Ti 6.03 -1.84 2.88; N 3.57 -4.24 4.17; Ti 1.44 4.24 5.38; Ir 1.26 -2.29 -6.56; Ir 2.62 0.06 -6.57; Ir -1.48 -2.29 -6.57; Ir 1.27 2.42 -6.59; Ir -2.82 0.06 -6.57; Ir -1.46 2.42 -6.58; N -5.63 1.56 4.25; Ir -5.53 1.63 -4.36; Ir -4.20 3.99 -4.35; N 1.88 2.53 6.59; N 0.23 -3.28 6.53; Ti -5.98 3.23 2.90; Ti -4.34 2.75 5.42; Ir 5.33 -3.08 -4.34; N 3.15 -2.56 6.58; N 3.98 0.35 6.62; N -3.94 1.09 6.59; N -4.78 4.46 4.19; Ti 4.79 -3.04 5.39; Ti 5.65 -0.12 5.43; Ti -0.57 0.07 7.89; Ir 6.66 -3.86 -2.13; Ir 3.97 -2.30 -6.57; Ir -0.12 -4.64 -6.57; N -0.20 4.70 6.60; N -2.71 -3.98 6.54; Ir -4.19 -2.30 -6.57; Ir -4.17 2.42 -6.56; N -3.11 3.97 6.59; Ti 1.51 -2.16 7.88; Ti 2.31 0.75 7.96; Ti 0.20 2.98 7.90; Ti -1.45 -2.77 7.85; N 6.49 -3.50 4.18; Ir 2.61 -4.65 -6.59; Ir -2.83 -4.64 -6.58; Ir -5.54 0.06 -6.55; Ti -3.48 -0.53 7.90; Ti -2.70 2.31 7.90; Ir -0.13 -1.49 -8.79; Ir -1.47 0.83 -8.77; N -0.16 -1.65 8.78; Ir 1.26 0.88 -8.80; N 0.66 1.28 8.89; Ir -6.91 3.99 -4.35; N -2.19 0.61 8.84; N 6.08 -1.81 6.58; Ti 4.47 -1.32 7.97; Ir 2.57 -1.48 -8.76; Ti 3.05 3.76 7.90; N 2.74 -0.98 8.86; Ir -0.09 3.20 -8.77; Ir -2.85 -1.54 -8.79; N -6.05 3.25 6.58; N -3.07 -2.24 8.78; Ti 3.59 -4.26 7.89; Ir 5.33 -4.65 -6.58; Ir 1.23 -3.83 -8.80; Ir 4.03 0.87 -8.76; Ir -1.46 -3.86 -8.81; Ir 2.66 3.20 -8.80; Ti -6.46 4.95 5.36; N 3.45 2.09 8.87; Ir -2.83 3.21 -8.77; Ir -4.15 0.83 -8.80; N 1.87 -3.83 8.84; N -1.45 3.49 9.06; Ir -6.90 2.42 -6.56; N 1.42 4.29 8.85; Ti -5.70 1.61 7.99; N -5.12 -0.06 8.87; Ti -4.86 4.45 7.92; N -4.42 2.78 8.89; Ir 5.32 -1.55 -8.76; Ir 3.94 -3.88 -8.80; N 4.84 -3.00 8.91; Ir 1.22 0.49 10.74; Ti 6.51 -3.45 7.92; Ir -5.51 3.22 -8.79; Ir -1.56 0.37 10.76; Ir -0.11 -1.92 10.76; Ir -0.10 2.73 10.81; Ir 2.58 -1.83 10.76; Ir -2.85 -2.05 10.77; Ir 2.81 2.68 10.76; Ir -2.77 2.73 10.80; Ir 3.97 -0.72 -10.84; Ir -4.28 0.23 10.76; Ir 6.69 -3.89 -8.80; Ir 1.33 4.96 10.76; Ir -1.45 5.05 10.80; N -6.54 4.96 8.78; Ir 5.27 -2.11 10.74; Ir -5.37 2.71 10.74; Ir -4.09 5.17 10.76; Ir -6.80 5.06 10.77"}, "run_times": ["relaxations with the learned potential PET-MAD, which propose the guest's sites, 3 runs (108 to 184 atoms): 158 to 232 s each on 16 vCPUs (AMD EPYC, Intel Xeon).", "r²SCAN relaxation, 3 runs (108 to 109 atoms): 135 to 273 s each on 8 vCPUs (AMD EPYC).", "r²SCAN single point, with a search for lower electronic states, in the DFT code, 2 runs (108 to 184 atoms): 302 to 1,855 s each on 16 vCPUs (AMD EPYC).", "r²SCAN single point, with a search for lower electronic states, in the DFT code, 2 runs (108 to 184 atoms): 42 to 96 s each on one H200.", "PBEsol stresses of the perfect crystal, for its lattice, in the DFT code (1 atoms): 5 s on 16 vCPUs (AMD EPYC).", "PBEsol single point, with a search for lower electronic states, in the DFT code (108 atoms): 203 s on 16 vCPUs (AMD EPYC).", "PBEsol single point, with a search for lower electronic states, in the DFT code, 3 runs (108 to 184 atoms): 21 to 62 s each on one H200.", "RPBE stresses of the perfect crystal, for its lattice, in the DFT code (1 atoms): 5 s on 16 vCPUs (AMD EPYC).", "RPBE single point, with a search for lower electronic states, in the DFT code (108 atoms): 273 s on 16 vCPUs (Intel Xeon).", "RPBE single point, with a search for lower electronic states, in the DFT code, 3 runs (108 to 184 atoms): 22 to 40 s each on one H200.", "r²SCAN relaxation, 8 runs (184 to 185 atoms): 450 to 1,361 s each on 16 vCPUs (AMD EPYC, Intel Xeon).", "r²SCAN relaxation, 5 runs (184 to 185 atoms): 17 to 31 s each on one H100.", "r²SCAN single point, with a search for lower electronic states, in the DFT code, 9 runs (184 to 185 atoms): 56 to 107 s each on one H100.", "PBEsol single point, with a search for lower electronic states, in the DFT code, 4 runs (185 atoms): 46 to 53 s each on one H100.", "RPBE single point, with a search for lower electronic states, in the DFT code, 4 runs (185 atoms): 35 to 53 s each on one H100."]}